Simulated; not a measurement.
{"formula": "Cs2LiLaF6", "space_group": "Fm-3m", "property": "relaxed structure and formation energy", "method": {"name": "r²SCAN", "program": "dft", "known_error": "On oxides and halides in our tests, it missed measured formation enthalpies by 0.07 eV per atom and volumes by 1% on average. Its competing phases and elements may have used any of our builds. Put on one zero, their energies agreed within 0.13 meV per atom in nine of ten, but about one magnetic run in fifty ended in another state."}, "notes": ["A learned potential took the relaxation's first steps, and DFT finished it. No distortion of lower symmetry was looked for, except any that an order of spins or orbitals brings, so the crystal may be unstable against one.", "The hull is built from a list of measured and predicted phases of these elements, in the same method. Most of those were relaxed by a learned potential and then loosely by DFT, which in a few left the potential's cell as it was.", "The formation energy is relative to bcc Cs, bcc Li, double hcp La and F₂ molecules.", "Our list of phases has no other structure of this formula, so none was compared.", "The gap of a halide in r²SCAN is typically 25 to 35% too narrow, by our tests."], "structure": {"cell": {"a": 8.976}, "sites": [["Cs", "8c", 0.25, 0.25, 0.25], ["Li", "4a", 0, 0, 0], ["La", "4b", 0.5, 0.5, 0.5], ["F", "24e", 0.2405, 0, 0]], "relaxed_in": "r²SCAN", "before_relaxation": {"source": "a calculated one from the Alexandria database", "space_group": "Fm-3m", "cell": {"a": 9.111}, "sites": [["Cs", "8c", 0.25, 0.25, 0.25], ["Li", "4a", 0, 0, 0], ["La", "4b", 0.5, 0.5, 0.5], ["F", "24e", 0.2437, 0, 0]]}}, "values": {"formation_energy_eV_per_atom": -3.537, "energy_above_hull_meV_per_atom": 66, "cohesive_energy_eV_per_atom": 4.75, "band_gap_eV": 7.4, "gap_is_direct": false, "least_direct_gap_eV": 7.41, "density_g_per_cm3": 4.83, "volume_Å3_per_atom": 18.08, "magnetic_order": "none", "dimensions_of_bonding": 3, "is_polar": false, "nearest_neighbours_Å": {"Li–F": 2.16, "La–F": 2.33, "Cs–F": 3.17}, "neighbours": {"Cs": "12 F at 3.17 Å [CsF₁₂ cuboctahedron]", "Li": "6 F at 2.16 Å [LiF₆ octahedron]", "La": "6 F at 2.33 Å [LaF₆ octahedron]", "F": "1 Li at 2.16 Å, 1 La at 2.33 Å and 4 Cs at 3.17 Å"}, "shortest_distances_of_other_pairs_Å": {"Cs–Li": 3.89, "Cs–La": 3.89}, "lowest_mixture_of_other_formulas": [{"formula": "Cs2LaF5", "space_group": "Pnma", "share_of_atoms": 0.8, "formation_energy_eV_per_atom": -3.711, "structure_is_from": "Alexandria"}, {"formula": "LiF", "space_group": "Fm-3m", "share_of_atoms": 0.2, "formation_energy_eV_per_atom": -3.171, "structure_is_from": "the Materials Project"}], "energy_above_that_mixture_meV_per_atom": 66}, "notes_on_the_results": {"notes": ["Through its 6 F, Li shares corners with 6 La. Through its 6 F, La shares corners with 6 Li. That count leaves out Cs.", "No moments survive from a start with parallel spins.", "The band gap is indirect, from a point near k = (0.62, 0.62, 0) to L. The least direct gap lies at a point near k = (0.62, 0.62, 0). Here k is in the reciprocal axes of the conventional cell."]}, "run_times": {"relaxation_and_ground_state": ["The learned potential PET-MAD, first guess at the structure, which DFT may not use (10 atoms): 18 s on 4 vCPUs (Intel Xeon).", "r²SCAN single point, 2 runs (10 atoms): 8 s (4×4×4 k-mesh, spin-polarised) and 9 s (6×6×6 k-mesh) on 4 vCPUs (Intel Xeon).", "r²SCAN relaxation (10 atoms, 4×4×4 k-mesh, 4 steps): 7 s on 4 vCPUs (Intel Xeon).", "r²SCAN single point with band energies, 2 runs (10 atoms, 4×4×4 k-mesh): 9 s (bands at 33 k-points) and 13 s (bands at 18 k-points) on 4 vCPUs (Intel Xeon).", "Together these used 4.3 vCPU-minutes."]}}